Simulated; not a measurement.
{"formula": "AgPdRhF6", "space_group": "P4_2nm", "property": "electric field gradients and quadrupole couplings", "method": {"name": "r²SCAN", "program": "dft", "known_error": "In our tests on 74 crystals, none a known magnet or with a U, 83 quadrupole couplings lay typically 10% from the measured ones, but small ones can be far off, and in four salts with nearly degenerate d orbitals Fe's Mössbauer splittings were mostly 1.6 to 3 times too large."}, "notes": ["The gradients are for atoms at rest. Vzz is the tensor's principal value of largest size. A site's number counts its element's sites in the structure's order.", "The gradients are those of the magnetic state, whose order, uneven filling of the orbitals or slight distortion can give a site a gradient or an asymmetry that the structure's symmetry forbids. Where it makes a site's atoms differ, the largest is given.", "The remaining notes are on the crystal's structure and ground state.", "r²SCAN can choose the wrong magnetic order, or give one to a crystal that really has none."], "caution": "Some of these results are doubtful; see the notes after them.", "values": {"sites": {"Ag": {"Vzz_1e21_V_per_m2": 1.49, "asymmetry": 0.04, "Vzz_axis": "at right angles to c"}, "Pd": {"Vzz_1e21_V_per_m2": null}, "Rh": {"Vzz_1e21_V_per_m2": 4.02, "asymmetry": 0.2}, "F1": {"Vzz_1e21_V_per_m2": 13.1, "asymmetry": 0.92}, "F2": {"Vzz_1e21_V_per_m2": 15.2, "asymmetry": 0.62}, "F3": {"Vzz_1e21_V_per_m2": 15.9, "asymmetry": 0.6}}}, "structure": {"cell": {"a": 5.005, "c": 10.162}, "sites": [["Ag", "2a", 0, 0, 0], ["Pd", "2a", 0, 0, 0.3292], ["Rh", "2a", 0, 0, 0.6656], ["F", "4c", 0.1763, 0.1763, 0.5123], ["F", "4c", 0.1914, 0.1914, 0.8109], ["F", "4c", 0.2184, 0.2184, 0.1719]], "relaxed_in": "r²SCAN", "starting_structure": "a calculated one from the Alexandria database"}, "ground_state": {"method": "r²SCAN", "program": "dft", "energy_above_hull_meV_per_atom": 41, "magnetic_order": "antiferromagnetic"}, "notes_on_the_results": {"notes": ["In 10²¹ V/m², Vzz comes out as −2.81 (asymmetry 0.17) at Pd. That isn't given as a value, since it's what is left of large parts that cancel, on which our codes have disagreed.", "Among the atoms of Ag, Vzz lies along 2 different directions.", "By Löwdin's projections, Ag's d orbitals hold 9.88 electrons, and dxy + dx²−y² − (dxz + dyz)/2 − dz² is −0.03, with z along the axis of Vzz. These counts move charge from anions to cations, so they compare only between sites with like neighbours, and to about 0.03 electron. A positive imbalance makes Vzz more positive, but uneven p orbitals, which aren't counted, often outweigh it.", "Where the asymmetry is near 1, Vzz's sign and axis say little.", "The remaining notes are on the crystal's structure and ground state.", "Without a U, the gap in r²SCAN of a compound with moments on an open d shell can be several times too narrow."]}, "run_times": {"this_property": ["r²SCAN single point with electric field gradients (36 atoms, 72 k-points, spin-polarised): 2.3 min on 16 vCPUs (AMD EPYC).", "r²SCAN single point (36 atoms, 72 k-points, spin-polarised): 2.7 min on 16 vCPUs (AMD EPYC).", "Together these used 80 vCPU-minutes."]}}